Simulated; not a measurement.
{"formula": "Nd3Pd6Sb5", "space_group": "Pmmn", "property": "electric field gradients and quadrupole couplings", "method": {"name": "r²SCAN", "program": "our DFT code", "known_error": "In our tests on 74 crystals, 83 quadrupole couplings of various elements lay typically 10% from the measured ones, and within 25% four times in five, though small ones can be far off."}, "notes": ["The gradients are for atoms at rest. Vzz is the tensor's principal value of largest size. A coupling is the size of eQVzz/h, for the isotope's tabulated quadrupole moment Q (Stone, IAEA, INDC(NDS)-0833, 2021). A site's number counts its element's sites in the structure's order.", "Spin–orbit coupling is left out, which can move the gradients at and beside Sb. In our tests it moved some heavy elements' by next to nothing, and Bi's in Bi₂Se₃ by over half.", "At Pd1, Pd2, Pd3 and Pd4, a coarser mesh of k-points may change the gradient by up to a quarter, or by 0.04 × 10²¹ V/m² where it is small.", "In our tests on five metals of lanthanides with 4f in the core, each relaxed in both codes, our DFT code's and VASP's gradients at atoms other than the lanthanide and Pt differed by up to a quarter, and small ones and their asymmetries by more.", "Any hyperfine field from the 4f moments of Nd is left out.", "The remaining notes are on the crystal's structure and ground state.", "Nd is calculated as trivalent, with its 4f electrons held in the core, so their moment and levels are left out. Its PAW file is pslibrary's, regenerated with an added f projector that was set by agreement with VASP.", "The ground state's values with spin–orbit coupling are our DFT code's without it, plus the changes that VASP finds in r²SCAN, since our DFT code can't add it with our PAW files that hold 4f electrons in the core."], "caution": "Some of these results are doubtful; see the notes after them.", "structure": {"origin_choice": 2, "cell": {"a": 4.447, "b": 13.443, "c": 10.211}, "sites": [["Nd", "2a", 0.25, 0.25, 0.2434], ["Nd", "4e", 0.25, 0.5765, 0.2462], ["Pd", "2b", 0.25, 0.75, 0.0138], ["Pd", "2b", 0.25, 0.75, 0.4776], ["Pd", "4e", 0.25, 0.0876, 0.9931], ["Pd", "4e", 0.25, 0.5681, 0.606], ["Sb", "2a", 0.25, 0.25, 0.8359], ["Sb", "4e", 0.25, 0.1229, 0.5218], ["Sb", "4e", 0.25, 0.5865, 0.8612]], "relaxed_in": "r²SCAN", "starting_structure": "a calculated one from the Materials Project"}, "values": {"sites": {"Nd1": {"Vzz_1e21_V_per_m2": null}, "Nd2": {"Vzz_1e21_V_per_m2": null}, "Pd1": {"Vzz_1e21_V_per_m2": 2.07, "asymmetry": 0.44, "isotope": "105Pd", "quadrupole_coupling_size_MHz": 33.0, "highest_NQR_line_MHz": 9.56}, "Pd2": {"Vzz_1e21_V_per_m2": -5.01, "asymmetry": 0.55, "isotope": "105Pd", "quadrupole_coupling_size_MHz": 79.9, "highest_NQR_line_MHz": 22.8}, "Pd3": {"Vzz_1e21_V_per_m2": 1.83, "asymmetry": 0.32, "isotope": "105Pd", "quadrupole_coupling_size_MHz": 29.2, "highest_NQR_line_MHz": 8.59}, "Pd4": {"Vzz_1e21_V_per_m2": -2.47, "asymmetry": 0.19, "isotope": "105Pd", "quadrupole_coupling_size_MHz": 39.4, "highest_NQR_line_MHz": 11.7}, "Sb1": {"Vzz_1e21_V_per_m2": 17.5, "asymmetry": 0.13, "Vzz_axis": "along c", "isotope": "121Sb", "quadrupole_coupling_size_MHz": 230, "highest_NQR_line_MHz": 68.7}, "Sb2": {"Vzz_1e21_V_per_m2": 18.2, "asymmetry": 0.44, "Vzz_axis": "at 65° to its shortest bond (to Pd)", "isotope": "121Sb", "quadrupole_coupling_size_MHz": 239, "highest_NQR_line_MHz": 69.4}, "Sb3": {"Vzz_1e21_V_per_m2": 6.61, "asymmetry": 0.04, "Vzz_axis": "towards a neighbouring Pd", "isotope": "121Sb", "quadrupole_coupling_size_MHz": 86.8, "highest_NQR_line_MHz": 26.0}}}, "ground_state": {"method": "r²SCAN", "program": "our DFT code", "energy_above_hull_meV_per_atom": 0, "magnetic_order_without_4f_moments": "none"}, "notes_on_the_results": {"notes": ["In 10²¹ V/m², Vzz comes out as +2.74 (asymmetry 0.69) at Nd1 and +1.8 (asymmetry 0.72) at Nd2. That isn't given as a value, since the 4f electrons are frozen as a round shell, which leaves out their own gradient.", "By Löwdin's projections, Sb1's p orbital along the axis of Vzz holds 1.07 electrons, and the two across it 1.23 each on average; Sb2's p orbital along the axis of Vzz holds 1.07 electrons, and the two across it 1.24 each on average; Sb3's p orbital along the axis of Vzz holds 1.18 electrons, and the two across it 1.24 each on average. These counts move charge from anions to cations, so they compare only between sites with like neighbours, and to about 0.03 electron. In our tests an imbalance of under 0.2 electron followed the gradient poorly.", "The gradient at Pd1, Pd2, Pd3 and Pd4 is what is left of large parts that cancel. In our repeats of gradients over 0.3 × 10²¹ V/m² that passed our other checks, our DFT code's and VASP's sizes differed by over a quarter at 3 of 36 sites of Pd and 12 of 55 of Pt."]}, "run_times": {"this_property": ["Our DFT code, r²SCAN single point with electric field gradients, 2 runs (28 atoms): 50 s (162 k-points) and 56 s (84 k-points) on 16 vCPUs.", "Our DFT code, r²SCAN single point (28 atoms, 144 k-points): 85 s on 16 vCPUs (Intel Xeon).", "Together these used 51 vCPU-minutes."]}}